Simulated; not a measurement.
{"formula": "Ba2AlNpS6", "space_group": "Fm-3m", "property": "electric field gradients and quadrupole couplings", "method": {"name": "r²SCAN", "program": "dft", "known_error": "In our tests on 74 crystals, none a known magnet or with a U, 83 quadrupole couplings lay typically 10% from the measured ones, but small ones can be far off, and in four salts with nearly degenerate d orbitals Fe's Mössbauer splittings were mostly 1.6 to 3 times too large."}, "notes": ["The gradients are for atoms at rest. Vzz is the tensor's principal value of largest size. A coupling is the size of eQVzz/h, for the isotope's tabulated quadrupole moment Q (Stone, IAEA, INDC(NDS)-0833, 2021).", "Spin–orbit coupling is left out, which can move the gradients at and beside Np. In our tests it moved some heavy elements' by next to nothing, and Bi's in Bi₂Se₃ by over half.", "The gradients are those of the magnetic state, whose order, uneven filling of the orbitals or slight distortion can give a site a gradient or an asymmetry that the structure's symmetry forbids. Where it makes a site's atoms differ, the largest is given. An NQR line leaves out the hyperfine field of that order, which would split it.", "The remaining notes are on the crystal's structure and ground state.", "A partly filled 5f shell has several states in r²SCAN, and a calculation can end in one that is up to 0.1 eV per atom above the lowest, with another gap and another ranking of the magnetic orders.", "The ground state's moments on neptunium are the spins alone, without the orbital moments that spin–orbit coupling brings. The real moments on neptunium, and their order, may be quite different, or they may vanish.", "r²SCAN puts the filled 5f levels of neptunium too high and the empty ones too low, which can close a gap, and then makes its magnetic order unreliable.", "r²SCAN can give a metal moments that are too large, or that the real one lacks, and can choose the wrong order."], "values": {"sites": {"Ba": {"Vzz_1e21_V_per_m2": 0.0}, "Al": {"Vzz_1e21_V_per_m2": 0.0}, "Np": {"Vzz_1e21_V_per_m2": 0.0}, "S": {"Vzz_1e21_V_per_m2": 3.12, "asymmetry": 0.0, "Vzz_axis": "along ⟨100⟩ (along its bonds to Al and Np)", "isotope": "33S", "quadrupole_coupling_size_MHz": 5.24, "highest_NQR_line_MHz": 2.62}}}, "structure": {"cell": {"a": 9.92}, "sites": [["Ba", "8c", 0.25, 0.25, 0.25], ["Al", "4a", 0, 0, 0], ["Np", "4b", 0.5, 0.5, 0.5], ["S", "24e", 0.2411, 0, 0]], "relaxed_in": "r²SCAN", "starting_structure": "a calculated one from the Alexandria database"}, "ground_state": {"method": "r²SCAN", "program": "dft", "energy_above_hull_meV_per_atom": 126, "magnetic_order": "ferromagnetic"}, "notes_on_the_results": {"notes": ["Among the atoms of S, Vzz lies along 3 different directions.", "By Löwdin's projections, S's p orbital along the axis of Vzz holds 1.43 electrons, and the two across it 1.60 each on average. These counts move charge from anions to cations, so they compare only between sites with like neighbours, and to about 0.03 electron. In our tests an imbalance of under 0.2 electron followed the gradient poorly."]}, "run_times": {"this_property": ["r²SCAN single point with electric field gradients, 2 runs (10 atoms, spin-polarised): 14 s (9×9×9 k-mesh) and 25 s (12×12×12 k-mesh) on 16 vCPUs (Intel Xeon).", "r²SCAN single point (10 atoms, 8×8×8 k-mesh, spin-polarised): 60 s on 4 vCPUs (Intel Xeon).", "Together these used 14 vCPU-minutes."]}}